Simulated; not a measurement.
{"formula": "NiTiO3", "space_group": "R-3", "property": "vacancy", "of": {"defect": "O vacancy", "charge": 0}, "method": {"name": "r²SCAN+U (U = 2.4 eV on Ni and 1.4 eV on Ti) supercell, relaxed in a fixed cell", "program": "dft"}, "notes": ["It is in an antiferromagnetic supercell of 80 atoms that repeats every 10.1 Å.", "With a U, the energy of elemental O has a shift that is fitted to measured formation enthalpies.", "In the compound the chemical potential of O is at most its element's, and wherever it is lower, the vacancy costs less by as much.", "Only the neutral defect was calculated, though in a crystal with a gap a charged one may cost less.", "The remaining notes are on the crystal's structure and ground state.", "In our tests on oxides of divalent Mn or Ni, the gap in r²SCAN with a U was mostly too narrow, by up to 1.8 eV.", "r²SCAN+U can choose the wrong magnetic order, or give one to a crystal that really has none."], "values": {"formation_energy_with_its_atom_put_in_its_element_eV": 5.69, "element_as": "O₂'s fitted energy", "change_of_net_moment_muB": 0.0}, "structure": {"cell": {"a": 5.042, "c": 13.798}, "sites": [["Ni", "6c", 0, 0, 0.1496], ["Ti", "6c", 0, 0, 0.356], ["O", "18f", 0.0157, 0.7015, 0.2533]], "relaxed_in": "r²SCAN+U (U = 2.4 eV on Ni and 1.4 eV on Ti)", "starting_structure": "a measured one from the Crystallography Open Database"}, "ground_state": {"method": "r²SCAN+U", "program": "dft", "energy_above_hull_meV_per_atom": 0, "magnetic_order": "antiferromagnetic"}, "notes_on_the_results": {"notes": ["Relaxing moves the nearest atoms: 2 Ti by 0.07 Å outwards on average; 2 Ni by 0.06 Å inwards on average.", "The crystal's gap in r²SCAN+U is 3.27 eV, and the vacancy leaves 1.0 electrons in it, about 1.5 eV above the valence band, and 1.0 electrons in it, about 1.9 eV above the valence band.", "Taken as a simple anion's, the vacancy frees two electrons. A U can hold them on single atoms, so relaxations were started with them on chosen atoms, and with none chosen. In the lowest, they go partly to 1 Ti at 1.9 Å from the empty site. The moment within that atom's sphere is 0.4 μB, against 0.0 in the crystal. Every start ended in that state. Other placements may be lower.", "A learned potential (PET-OMat) gave DFT its first guess. It also pushed the atoms around this vacancy to look for other minima, and the lowest that it reached in that way led DFT to the same energy as another starting structure."]}, "run_times": {"this_property": ["The learned potential PET-OMat, relaxations of a supercell with a vacancy (79 atoms, 1 defect position): 29 s on 16 vCPUs (Intel Xeon).", "r²SCAN+U single point, 4 runs (spin-polarised): from 7 s (20 atoms, 100 k-points) to 2.7 min (79 atoms, 25 k-points) on 16 vCPUs (AMD EPYC), summing to 5.0 min.", "r²SCAN+U single point (20 atoms, 32 k-points, spin-polarised): 13 s on 4 vCPUs (AMD EPYC).", "r²SCAN+U relaxation in a fixed cell, 7 runs (2×2×2 k-mesh, spin-polarised): from 93 s (80 atoms, 5 steps) to 6.5 min (79 atoms, 20 steps) on 16 vCPUs, summing to 25 min.", "Together these used 8.1 vCPU-hours.", "Its runs, timed or not, include those on the perfect crystal, but not any shared ones behind its element's energy."]}}